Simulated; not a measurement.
{"formula": "Mg2HfSnN4", "space_group": "P2/m", "property": "Mössbauer parameters", "of": {"nucleus": "119Sn"}, "method": {"name": "r²SCAN", "program": "dft", "known_error": "In our tests its isomer shifts missed 27 measured ones by 0.12 mm/s on average, and its splittings were typically a quarter off, and too large for tin(II)."}, "notes": ["The parameters are for atoms at rest. Velocities are for the γ ray of 23.87 keV. The splitting has the sign of eQVzz, for the excited level's tabulated quadrupole moment Q of −132 mb (Stone, IAEA, INDC(NDS)-0833, 2021).", "The isomer shift is against CaSnO₃ or SnO₂, from the density at the nucleus by a straight line that is fitted to the measured shifts of 27 sites. How well it ranks similar crystals hasn't been tested.", "Spin–orbit coupling is left out, which can move the gradients at and beside Hf and Sn. In our tests it moved some heavy elements' by next to nothing, and Bi's in Bi₂Se₃ by over half.", "The remaining notes are on the crystal's structure and ground state.", "The gap in r²SCAN is typically 20 to 30% too narrow, by our tests."], "structure": {"cell": {"a": 5.483, "b": 3.174, "c": 5.492, "beta": 109.88}, "sites": [["Mg", "1a", 0, 0, 0], ["Mg", "1e", 0.5, 0.5, 0], ["Hf", "1f", 0, 0.5, 0.5], ["Sn", "1g", 0.5, 0, 0.5], ["N", "2m", 0.2412, 0, 0.7411], ["N", "2n", 0.2554, 0.5, 0.2601]], "relaxed_in": "r²SCAN", "starting_structure": "a calculated one from the Alexandria database"}, "values": {"sites": {"Sn": {"isomer_shift_mm_per_s": 0.54, "quadrupole_splitting_mm_per_s": -0.29, "Vzz_1e21_V_per_m2": 3.33, "asymmetry": 0.46, "Vzz_axis": "towards a neighbouring N"}}}, "ground_state": {"method": "r²SCAN", "program": "dft", "energy_above_hull_meV_per_atom": 82, "magnetic_order": "none"}, "notes_on_the_results": {"notes": ["By Löwdin's projections, Sn's valence shell holds 0.91 s and 1.83 p electrons, of which the p orbital along the axis of Vzz holds 0.61 electrons, and the two across it 0.61 each on average. These counts move charge from anions to cations, so they compare only between sites with like neighbours, and to about 0.03 electron. In our tests an imbalance of under 0.2 electron followed the gradient poorly. In a few test crystals an s electron was worth about +3.6 mm/s of shift, and a p electron −0.4."]}, "run_times": {"this_property": ["r²SCAN single point with electric field gradients (8 atoms, 420 k-points): 14 s on 4 vCPUs (AMD EPYC).", "r²SCAN single point (8 atoms, 420 k-points): 17 s on 4 vCPUs (AMD EPYC).", "Together these used 2.1 vCPU-minutes."]}}